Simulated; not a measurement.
{"property": "core-level binding energies and their shifts (XPS)", "surface": "bare Ir(111)", "species": "TiF4 (titanium tetrafluoride), adsorbed whole. Its Ti is bonded to 1 Ir of the surface; 2 of its F are each bonded to 1 Ir of the surface.", "series": ["Core levels after adsorption of compounds of Ti on bare Ir(111), changing the ligands", "Core levels after adsorption of the compounds MF4 on bare Ir(111), changing the central atom M", "Core levels after adsorption of TiF4 on the close-packed faces of bare metals, changing the metal"], "slab": "The slab was cut from the bulk crystal, with 4 atomic layers. The lowest 2 are held at the bulk's places. Here its cell has 64 Ir, Ti and 4 F in all, on 1.02 nm², which makes 0.98 of the added species per nm².", "definition": "A binding energy is the energy that takes one electron out of that atom's core shell, with the other electrons relaxed and the nuclei held, as in the main line of an X-ray photoelectron spectrum (XPS). It counts from the Fermi level. For a shift from a gas, the clean face's work function is added. A shift is this line less the other, so that a positive one is a higher binding energy. Its initial-state part is the change in the depth of the shell's Kohn–Sham level without a hole, and its final-state part is the rest, which is negative where the hole is better screened. Satellites, multiplets and vibrations are left out.", "method": "Plane-wave PAW DFT in VASP 6.6.1, in r²SCAN, RPBE and PBEsol, all on that one structure, with a cutoff of 450 eV, real-space projectors, Gaussian smearing of 0.15 eV, a shifted 3×3 mesh, and the Coulomb kernel cut off across the vacuum. The PAW files are Ir, Ti_sv and F. Each energy is the difference of two self-consistent total energies, with and without the hole (ΔSCF). The hole is spherical and has no spin, and the rest of the core is frozen. The runs have no spin. The electron goes to the Fermi level. Our own classical correction, for a charge and its mirror image with the calculated dipole, takes out the repulsion of the hole's periodic images. Charges are Bader's, from critic2, and count the hole's own. They're only a rough guide to a shift, since a hole makes its atom's basin swell, and the border between two atoms of one element moves easily. So a species' gain of Bader electrons overstates what the hole draws from the slab, most of all where its atom is bonded to the surface. A bond here is a distance within about 0.4 Å of the sum of two covalent radii.", "scale": "The calculation gives only differences, so each functional is made to match one measured line of each element, which no shift depends on: Ti 2p3/2 at 453.8 eV from the Fermi level in titanium (as given by the X-Ray Data Booklet); F 1s at 694.31 eV in HF gas (as given by Beach, 1985); Ir 4f7/2 at 60.8 eV from the Fermi level in iridium (as given by the X-Ray Data Booklet).", "known_errors": "Our lab check was on faces of metals, clean and with atoms or small molecules. r²SCAN missed 19 measured shifts of the substrate's own top atoms by 0.07 eV on average, or 20% of their mean size (RPBE by 0.06 eV and PBEsol by 0.06 eV), and by 0.1 at most, and had the right sign in 15 of the 15 of 0.2 eV or more. It missed 34 binding energies by 0.20 eV on average, or 0.05% (RPBE by 0.26 eV and PBEsol by 0.27 eV), and by 0.7 at most. In a change of those from one species or surface to another it missed by 0.29 eV, or 23% of the changes' mean size. That met our own marks. It had no case like this one, with such a species on this sort of substrate, so these values' errors may be larger. A transition metal's own line in a compound is less sure: r²SCAN missed 6 measured shifts of Ti, Cr, Fe and Co between gases by 0.45 eV on average, or 18% (HSE06 by 0.30 eV). The scale of Ti is set in a metallic crystal, and carries over to other materials less well. On such scales r²SCAN's binding energies of gases were off from measurements by -0.1 to +0.1 eV for Sn, -1.2 to -0.3 eV for Ti, -1.1 to -0.3 eV for Cr, +0.3 to +0.4 eV for Fe and +0.2 to +0.9 eV for Co (at most 0.3%), and no other element was tested. A distance between such a line and another element's has that error too, and shifts between like compounds should be surer. On the molecules by which we chose the PAW files, r²SCAN's shifts differed on average from those of all-electron PySCF, whose whole core relaxes, by 0.09 eV for Ti (3%; 3 molecules; 0.10 eV in the final-state part alone) and 0.03 eV for F (3%; 8 molecules; 0.01 eV in the final-state part alone). No all-electron calculation has tested the frozen core of Ir. In tests on Al, Cu or Ru, a line moved by 0.02 eV on average and 0.07 at most with the holes twice as far apart, at the same coverage (6 holes, in PBEsol); by 0.01 eV on average and 0.02 at most with a finer k-mesh (6 holes, in PBEsol); by 0.04 eV on average and 0.14 at most with a cutoff of 600 eV and exact projectors (6 holes, in r²SCAN). At the top of a tall species the holes' distance moved one by 0.11 eV. No thicker slab of a metal was tested. No shift of a surface species from a free molecule was checked against measurements, and such a one also has the error of the face's vacuum level. The lines are for this coverage, and include the field of the species in the other cells. In three PBEsol tests outside metals, a quarter of the coverage moved a line by 0.14 to 0.37 eV, or 14 to 27% of the species' change to the vacuum level. A line also depends on its structure: bonds 0.02 Å shorter moved one molecule's Hf 4f by 0.22 eV.", "substrate": {"about": "Its own lines are of a hole in a supercell of 64 atoms of the bulk crystal, at the slab's calculated lattice. The scales' crystals have lattices of their own, so even a pure metal's line can differ a little from the one that sets its scale.", "binding_energy_eV": {"Ir 4f7/2": {"r²SCAN": 60.81, "RPBE": 60.81, "PBEsol": 60.81}}, "clean_face's_work_function_eV": {"r²SCAN": 5.56, "RPBE": 5.35, "PBEsol": 5.64}, "work_function_with_the_species_in_r²SCAN_eV": 6.23}, "lines": [{"line": "Ti 2p3/2", "atom": "Ti1", "which_is": "Ti in TiF4, bonded to 4 F, and to Ir of the surface", "atoms_like_it_with_itself": 1, "bond_lengths_ang": {"F": [1.77, 1.77, 1.97, 1.97], "surface Ir": [2.48]}, "height_over_the_clean_face's_outermost_heavy_atom_ang": 2.4, "doubt": "So cases with and without spin compare poorly.", "binding_energy_eV": {"RPBE": 455.98, "PBEsol": 455.94}, "shifts": [{"from": "free TiF4's Ti bonded to 4 F", "eV": {"RPBE": -5.59, "PBEsol": -5.35}, "initial-state_part_in_r²SCAN_eV": -1.11, "final-state_part_in_r²SCAN_eV": -4.6}], "in_r²SCAN": {"bader_charge_without_and_with_the_hole_e": [2.17, 1.85], "species'_gain_of_bader_electrons_with_the_hole": 1.09, "correction_for_the_hole's_images_already_included_eV": 0.0}}, {"line": "F 1s", "atom": "F2", "which_is": "F in TiF4, bonded to Ti, and to Ir of the surface", "atoms_like_it_with_itself": 2, "bond_lengths_ang": {"Ti": [1.97], "surface Ir": [2.12]}, "height_over_the_clean_face's_outermost_heavy_atom_ang": 2.2, "binding_energy_eV": {"r²SCAN": 683.39, "RPBE": 683.37, "PBEsol": 683.47}, "shifts": [{"from": "free TiF4's F bonded to Ti", "eV": {"r²SCAN": -3.87, "RPBE": -3.9, "PBEsol": -3.7}, "initial-state_part_in_r²SCAN_eV": -0.75, "final-state_part_in_r²SCAN_eV": -3.12}], "in_r²SCAN": {"bader_charge_without_and_with_the_hole_e": [-0.66, -0.03], "species'_gain_of_bader_electrons_with_the_hole": 0.5, "correction_for_the_hole's_images_already_included_eV": -0.02}}, {"line": "F 1s", "atom": "F3", "which_is": "F in TiF4, bonded to Ti", "atoms_like_it_with_itself": 2, "bond_lengths_ang": {"Ti": [1.77]}, "height_over_the_clean_face's_outermost_heavy_atom_ang": 3.2, "binding_energy_eV": {"r²SCAN": 683.27, "RPBE": 683.29, "PBEsol": 683.33}, "shifts": [{"from": "free TiF4's F bonded to Ti", "eV": {"r²SCAN": -3.99, "RPBE": -3.97, "PBEsol": -3.84}, "initial-state_part_in_r²SCAN_eV": -1.37, "final-state_part_in_r²SCAN_eV": -2.62}], "in_r²SCAN": {"bader_charge_without_and_with_the_hole_e": [-0.62, 0.03], "species'_gain_of_bader_electrons_with_the_hole": 0.58, "correction_for_the_hole's_images_already_included_eV": -0.09}}, {"line": "Ir 4f7/2", "atom": "Ir4", "which_is": "surface Ir bonded to 9 Ir, and to F of the species", "atoms_like_it_with_itself": 2, "bond_lengths_ang": {"Ir": "2.67 to 2.79", "species F": [2.12]}, "height_over_the_clean_face's_outermost_heavy_atom_ang": 0.0, "binding_energy_eV": {"r²SCAN": 60.69, "RPBE": 60.68, "PBEsol": 60.69}, "shifts": [{"from": "the substrate's own line", "eV": {"r²SCAN": -0.12, "RPBE": -0.13, "PBEsol": -0.12}, "initial-state_part_in_r²SCAN_eV": -0.12, "final-state_part_in_r²SCAN_eV": 0.0}], "in_r²SCAN": {"bader_charge_without_and_with_the_hole_e": [0.17, 0.0], "correction_for_the_hole's_images_already_included_eV": 0.0}}, {"line": "Ir 4f7/2", "atom": "Ir5", "which_is": "surface Ir bonded to 9 Ir, and to Ti of the species", "atoms_like_it_with_itself": 1, "bond_lengths_ang": {"Ir": "2.67 to 2.79", "species Ti": [2.48]}, "height_over_the_clean_face's_outermost_heavy_atom_ang": 0.0, "binding_energy_eV": {"r²SCAN": 60.39, "RPBE": 60.39, "PBEsol": 60.39}, "shifts": [{"from": "the substrate's own line", "eV": {"r²SCAN": -0.42, "RPBE": -0.42, "PBEsol": -0.42}, "initial-state_part_in_r²SCAN_eV": -0.59, "final-state_part_in_r²SCAN_eV": 0.17}], "in_r²SCAN": {"bader_charge_without_and_with_the_hole_e": [-0.39, -0.51], "correction_for_the_hole's_images_already_included_eV": 0.0}}], "agreement_of_the_functionals": {"shifts_whose_sign_they_agree_on": 5, "shifts_whose_sign_they_disagree_on": 0, "their_mean_span": "0.15 eV, or 5% of the shifts' mean size"}, "clean_face's_top_atoms'_binding_energies_in_r²SCAN_eV": ["Ir bonded to 9 Ir, 0.0 Å deep: 60.34", "Ir bonded to 12 Ir, 2.2 Å deep: 60.96"], "structure": {"about": "In Å, with z along the outward normal. The atoms with lines are numbered, and the rest of the species and the slab's nearest atoms follow.", "cell_ang": [[10.844, 0.0, 0.0], [-5.422, 9.391, 0.0], [0.0, 0.0, 20.0]], "atoms": ["Ti1 0.00 0.00 0.00", "F2 -0.66 1.84 -0.23", "F3 1.37 0.72 0.86", "Ir4 -0.65 2.00 -2.34", "Ir5 0.75 -0.41 -2.33", "F 0.04 -1.57 0.82", "F -1.93 -0.31 -0.22", "Ir -2.04 -0.40 -2.34", "Ir -1.99 2.73 -4.54", "Ir 2.06 -2.73 -2.39", "Ir 3.42 -0.39 -2.39", "Ir 0.70 2.74 -4.54", "Ir -0.65 0.40 -4.52", "Ir -2.01 4.33 -2.39", "Ir 0.71 4.33 -2.39", "Ir 0.71 -1.95 -4.57", "Ir 2.06 0.40 -4.57", "Ir -0.64 -2.76 -2.39", "Ir 2.09 1.97 -2.39", "Ir -3.40 1.98 -2.40", "Ir 6.11 -0.39 -2.39", "Ir 2.05 6.64 -2.39"]}, "run_times": ["the ground state of a slab in VASP, in PBEsol and then RPBE and then r²SCAN (69 atoms): 1,424 s on 16 vCPUs (AMD EPYC).", "a core hole of a slab in VASP, in PBEsol and then RPBE and then r²SCAN, 5 runs (69 atoms): 1,684 to 3,154 s each on 16 vCPUs (AMD EPYC, Intel Xeon)."]}